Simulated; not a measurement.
{"formula": "Ti6Rh7Ga16", "space_group": "Fm-3m", "property": "orbital make-up of the electronic states", "method": {"name": "r²SCAN, with Löwdin's projections of the states", "program": "our DFT code", "known_error": "In our tests on 61 crystals, our DFT code and VASP agreed within 0.05 eV on a centre and 1 point on a share nine times in ten, but another choice of orbitals often changes a share by 10 to 60% of itself, and typically moves a centre by 0.1 eV, or by 0.3 for an early metal's d and 0.7 for a metal's p."}, "notes": ["Our DFT code projects the states on free atoms' orbitals, made orthogonal by Löwdin's method, and our own script averages over energy, so counts and shares are approximate.", "A shell's centre is the mean energy of the middle 80% of its filled states, over all its element's atoms, and its marks are the means around their 10% and 90% points. Its count includes its share of the bonds, so a formally empty shell has one too.", "Energies are from the Fermi level, and states are counted down to −12 eV, or −17 for Ti 3d, Ga 4s and Ga 4p. A shell may have gaps between its marks, so its centre is a mean and needn't be a level. Weight in a distant band can pull a mark far out, and the centre too.", "Densities of states are of both spins, and are converged to about 5%, except beside narrow peaks and in dips. Those at the Fermi level are averaged over about 0.1 eV, so beside a steep edge they take in its tail.", "The rest of the states lies in shells that aren't named, such as most elements' outer s, or in no orbital, as between the atoms. Most metals' empty p shells aren't projected on, so their neighbours' counts and shares take in part of that weight."], "structure": {"cell": {"a": 12.072}, "sites": [["Ti", "24e", 0.3112, 0, 0], ["Rh", "4a", 0, 0, 0], ["Rh", "24d", 0, 0.25, 0.25], ["Ga", "32f", 0.1226, 0.1226, 0.1226], ["Ga", "32f", 0.3494, 0.3494, 0.3494]], "relaxed_in": "r²SCAN", "starting_structure": "a calculated one from the Materials Project"}, "values": {"filled_shells": {"Ti 3d": {"electrons_per_atom": 2.9, "centre_eV": -1.37, "lower_mark_eV": -4.8, "upper_mark_eV": -0.2}, "Rh 4d": {"electrons_per_atom": 8.4, "centre_eV": -2.89, "lower_mark_eV": -5.1, "upper_mark_eV": -1.1}, "Ga 4s": {"electrons_per_atom": 1.0, "centre_eV": -7.2, "lower_mark_eV": -9.8, "upper_mark_eV": -3.4}, "Ga 4p": {"electrons_per_atom": 2.2, "centre_eV": -3.68, "lower_mark_eV": -8.1, "upper_mark_eV": -0.7}}, "states_at_the_fermi_level_per_eV_per_atom": 0.48, "mean_states_per_eV_per_atom_in_ranges_from_the_fermi_level": {"−1.5 to 0 eV": 0.66, "−0.3 to 0 eV": 0.58, "0 to 0.3 eV": 0.26, "0 to 1.5 eV": 0.54}, "shares_at_the_fermi_level_percent": {"Ti 3d": 50, "Ga 4p": 25, "Rh 4d": 20, "Ga 4s": 2, "the rest": 4}, "states_at_the_fermi_level_per_eV_per_atom_of_its_element": {"Ti 3d": 1.14, "Rh 4d": 0.39, "Ga 4s": 0.018, "Ga 4p": 0.21}}, "ground_state": {"method": "r²SCAN", "program": "our DFT code", "energy_above_hull_meV_per_atom": 64, "magnetic_order": "none"}, "notes_on_the_results": {"notes": ["Within 1.5 eV of the Fermi level the density of states, per eV and atom and averaged over about 0.1 eV, is highest (1.17) at +1.20 eV. Within 1.5 eV of the Fermi level it is lowest (0.10) at +0.30 eV."]}, "run_times": {"this_property": ["Our DFT code, r²SCAN single point with density of states (29 atoms, 5×5×5 k-mesh, 10×10×10 k-mesh for the density of states): 44 s on 16 vCPUs (AMD EPYC)."]}}